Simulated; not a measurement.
{"property": "core-level binding energies and their shifts (XPS)", "surface": "hydroxylated α-Al₂O₃(0001), with 5.1 terminal OH and 5.1 bridging OH per nm²", "species": "AcOH (acetic acid), adsorbed whole. 1 of its O is bonded to 1 Al of the surface. It donates 1 hydrogen bond and accepts 1 hydrogen bond. Within the slab 1 O–H bond opened and 1 O–H bond formed.", "structure_from": "r²SCAN+rVV10 in our DFT code relaxed it, after a search with a learned potential. It's the lowest structure found in which the adsorbate stays whole, and its reactions, which may lead lower, weren't searched for. In that functional it lies at -1.54 eV from the clean slab and the free adsorbate.", "series": ["Core levels after adsorption of AcOH on α-Al₂O₃(0001), changing how the surface is ended"], "slab": "The slab was cut from the bulk crystal, with 4 Al–O₃–Al layers, of which the lowest is held. Water was split on it, at places that were sought with the learned potential PET-MAD and ranked in r²SCAN+rVV10. Its back has the same ending, which is held too. Here its cell has 32 H, 100 O, 56 Al and 2 C in all, on 1.37 nm², which makes 0.73 of the added species per nm².", "definition": "A binding energy is the energy that takes one electron out of that atom's core shell, with the other electrons relaxed and the nuclei held, as in the main line of an X-ray photoelectron spectrum (XPS). It counts from the clean face's vacuum level, with the substrate's own lines held where they are on the clean face, as spectra are aligned in practice. A measured spectrum counts from the sample's Fermi level, and so lies several eV lower, so it's the distances between the lines here, the substrate's included, that compare with one. A shift is this line less the other, so that a positive one is a higher binding energy. Its initial-state part is the change in the depth of the shell's Kohn–Sham level without a hole, and its final-state part is the rest, which is negative where the hole is better screened. Satellites, multiplets and vibrations are left out.", "method": "Plane-wave PAW DFT in VASP 6.6.1, in r²SCAN, HSE06 and PBEsol, all on that one structure, with a cutoff of 450 eV, real-space projectors, Gaussian smearing of 0.05 eV, the Γ point, and the Coulomb kernel cut off across the vacuum. The PAW files are H, O, Al_GW and C. Each energy is the difference of two self-consistent total energies, with and without the hole (ΔSCF). The hole is spherical and has no spin, and the rest of the core is frozen. The runs have no spin. The electron leaves the slab. Our own classical correction turns the thin slab, with a hole in every cell, into a thick solid with one hole. It treats the hole as a charge in a layered dielectric (after Komsa and Pasquarello, Phys. Rev. Lett. 110, 095505, 2013), whose permittivity is the slab's own answer to a field in r²SCAN. With a hole the bands' fillings are held, with few or no empty bands, so VASP's warnings of too few bands and of their order are expected. The energy is minimised until a step gains under 3 meV, or for at most 16 steps (twice, if those still gain over 30), in PBEsol from the ground state's orbitals, and then in each other functional from the last one's. That aims at the state which grows out of the ground state, though where the hole pulls an empty level down, electrons can drift into it. Charges are Bader's, from critic2, and count the hole's own. They're only a rough guide to a shift, since a hole makes its atom's basin swell, and the border between two atoms of one element moves easily. So a species' gain of Bader electrons overstates what the hole draws from the slab, most of all where its atom is bonded to the surface. A bond here is a distance within about 0.4 Å of the sum of two covalent radii.", "scale": "The calculation gives only differences, so each functional is made to match one measured line of each element, which no shift depends on: O 1s at 539.9 eV in H2O gas (as given by Ozaki et al., 2016); C 1s at 290.84 eV in CH4 gas (as given by Wang and Chong, 2025); Al 2p3/2 at 72.7 eV from the Fermi level in aluminium (as given by Preobrajenski et al., 2021), with HSE06 made to match r²SCAN on AlCl3 gas instead. ", "known_errors": "Our lab check was on OH, water and small molecules on oxides, half of them on TiO₂. r²SCAN missed 14 measured shifts between two lines of one element in one sample by 0.30 eV on average, or 11% of their mean size (HSE06 by 0.31 eV and PBEsol by 0.29 eV), and by 1.1 at most, and had the right sign in 14 of the 14 of 0.2 eV or more. It missed 4 distances between lines of unlike elements by 0.34 eV on average, or 0.16% (HSE06 by 0.26 eV and PBEsol by 0.53 eV), and by 0.5 at most. That met our own marks. The scale of Al is set in a metallic crystal, and carries over to other materials less well. On such scales r²SCAN's binding energies of gases were off from measurements by -0.1 to +0.1 eV for Sn, -1.2 to -0.3 eV for Ti, -1.1 to -0.3 eV for Cr, +0.3 to +0.4 eV for Fe and +0.2 to +0.9 eV for Co (at most 0.3%), and no other element was tested. A distance between such a line and another element's has that error too, and shifts between like compounds should be surer. On the molecules by which we chose the PAW files, r²SCAN's shifts differed on average from those of all-electron PySCF, whose whole core relaxes, by 0.03 eV for O (2%; 8 molecules; 0.05 eV in the final-state part alone), 0.05 eV for C (1%; 10 molecules; 0.03 eV in the final-state part alone) and 0.15 eV for Al (6%; 6 molecules; 0.09 eV in the final-state part alone). In tests on a few insulators and semiconductors, a line moved by 0.03 eV on average and 0.16 at most with the holes twice as far apart, at the same coverage (21 holes, in PBEsol); by 0.03 eV on average and 0.10 at most with a thicker slab (9 holes, in PBEsol); by 0.01 eV on average and 0.08 at most with a finer k-mesh (15 holes, in PBEsol); by 0.03 eV on average and 0.13 at most with a cutoff of 600 eV and exact projectors (9 holes, in r²SCAN). Between our thin slabs of one compound, the distance of the substrate's own lines from each other varies by up to about 0.4 eV (0.7 in SrTiO₃). No shift of a surface species from a free molecule was checked against measurements, and such a one also has the error of the face's vacuum level. The lines are for this coverage, and include the field of the species in the other cells. In three PBEsol tests outside metals, a quarter of the coverage moved a line by 0.14 to 0.37 eV, or 14 to 27% of the species' change to the vacuum level. A line also depends on its structure: bonds 0.02 Å shorter moved one molecule's Hf 4f by 0.22 eV.", "substrate": {"about": "Its own lines are of a hole on one atom near the clean slab's middle, which is only 6 Å under its outermost atoms, moved by their initial-state shifts to the mean of that element's atoms there.", "binding_energy_eV": {"Al 2p3/2": {"r²SCAN": 79.81, "HSE06": 79.76, "PBEsol": 79.46}, "O 1s": {"r²SCAN": 536.52, "HSE06": 536.49, "PBEsol": 536.51}}, "electronic_permittivity_in_the_slab's_middle_in_r²SCAN": 3.1, "change_of_the_vacuum_level_from_the_clean_face's_in_r²SCAN_eV": -0.91}, "lines": [{"line": "O 1s", "atom": "O1", "which_is": "O in AcOH, bonded to C, and to Al of the surface", "atoms_like_it_with_itself": 1, "bond_lengths_ang": {"C": [1.26], "surface Al": [1.92]}, "height_over_the_clean_face's_outermost_heavy_atom_ang": -0.1, "binding_energy_eV": {"r²SCAN": 539.35, "HSE06": 539.38, "PBEsol": 539.25}, "shifts": [{"from": "the substrate's own line", "eV": {"r²SCAN": 2.82, "HSE06": 2.89, "PBEsol": 2.74}, "initial-state_part_in_r²SCAN_eV": 2.25, "final-state_part_in_r²SCAN_eV": 0.57}, {"from": "free AcOH's O bonded to C", "eV": {"r²SCAN": 1.16, "HSE06": 1.18, "PBEsol": 0.99}, "initial-state_part_in_r²SCAN_eV": 2.43, "final-state_part_in_r²SCAN_eV": -1.27}], "in_r²SCAN": {"bader_charge_without_and_with_the_hole_e": [-1.33, -0.77], "species'_gain_of_bader_electrons_with_the_hole": 0.16, "correction_for_the_hole's_images_already_included_eV": 2.63}}, {"line": "C 1s", "atom": "C2", "which_is": "C in AcOH, bonded to 2 O and C", "atoms_like_it_with_itself": 1, "bond_lengths_ang": {"O": [1.26, 1.29], "C": [1.48]}, "height_over_the_clean_face's_outermost_heavy_atom_ang": 0.7, "binding_energy_eV": {"r²SCAN": null, "HSE06": null, "PBEsol": null}}, {"line": "O 1s", "atom": "O3", "which_is": "O in AcOH, bonded to H and C", "atoms_like_it_with_itself": 1, "bond_lengths_ang": {"H": [1.07], "C": [1.29]}, "hydrogen_bonds": ["accepted from O, 2.26 Å from the H", "donated to O, 1.45 Å from the H"], "height_over_the_clean_face's_outermost_heavy_atom_ang": 1.1, "binding_energy_eV": {"r²SCAN": 539.99, "HSE06": 540.05, "PBEsol": 539.85}, "shifts": [{"from": "the substrate's own line", "eV": {"r²SCAN": 3.47, "HSE06": 3.56, "PBEsol": 3.34}, "initial-state_part_in_r²SCAN_eV": 2.82, "final-state_part_in_r²SCAN_eV": 0.65}, {"from": "free AcOH's O bonded to H and C", "eV": {"r²SCAN": -0.15, "HSE06": -0.1, "PBEsol": -0.29}, "initial-state_part_in_r²SCAN_eV": 1.38, "final-state_part_in_r²SCAN_eV": -1.53}], "in_r²SCAN": {"bader_charge_without_and_with_the_hole_e": [-1.24, -0.72], "species'_gain_of_bader_electrons_with_the_hole": 0.19, "correction_for_the_hole's_images_already_included_eV": 2.69}}, {"line": "C 1s", "atom": "C4", "which_is": "C in AcOH, bonded to 3 H and C", "atoms_like_it_with_itself": 1, "bond_lengths_ang": {"H": [1.08, 1.09, 1.09], "C": [1.48]}, "height_over_the_clean_face's_outermost_heavy_atom_ang": 1.2, "binding_energy_eV": {"r²SCAN": 291.73, "HSE06": 291.81, "PBEsol": 291.56}, "shifts": [{"from": "free AcOH's C bonded to 3 H and C", "eV": {"r²SCAN": 0.15, "HSE06": 0.2, "PBEsol": 0.0}, "initial-state_part_in_r²SCAN_eV": 1.2, "final-state_part_in_r²SCAN_eV": -1.05}], "in_r²SCAN": {"bader_charge_without_and_with_the_hole_e": [0.02, -1.12], "species'_gain_of_bader_electrons_with_the_hole": 0.11, "correction_for_the_hole's_images_already_included_eV": 2.76}}, {"line": "Al 2p3/2", "atom": "Al5", "which_is": "surface Al bonded to 4 O, and to O of the species", "atoms_like_it_with_itself": 1, "bond_lengths_ang": {"O": [1.74, 1.75, 1.95, 1.96], "species O": [1.92]}, "height_over_the_clean_face's_outermost_heavy_atom_ang": -1.6, "binding_energy_eV": {"r²SCAN": 80.52, "HSE06": 80.53, "PBEsol": 80.2}, "shifts": [{"from": "the substrate's own line", "eV": {"r²SCAN": 0.71, "HSE06": 0.76, "PBEsol": 0.74}, "initial-state_part_in_r²SCAN_eV": 0.36, "final-state_part_in_r²SCAN_eV": 0.35}], "in_r²SCAN": {"bader_charge_without_and_with_the_hole_e": [2.51, 2.98], "correction_for_the_hole's_images_already_included_eV": 2.43}}, {"line": "O 1s", "atom": "O6", "which_is": "surface O bonded to 3 Al", "atoms_like_it_with_itself": 1, "bond_lengths_ang": {"Al": [1.77, 1.82, 1.91]}, "hydrogen_bonds": ["accepted from O, 1.58 Å from the H"], "height_over_the_clean_face's_outermost_heavy_atom_ang": -2.3, "binding_energy_eV": {"r²SCAN": 536.4, "HSE06": 536.37, "PBEsol": 536.43}, "shifts": [{"from": "the substrate's own line", "eV": {"r²SCAN": -0.12, "HSE06": -0.11, "PBEsol": -0.08}, "initial-state_part_in_r²SCAN_eV": -0.3, "final-state_part_in_r²SCAN_eV": 0.18}], "in_r²SCAN": {"bader_charge_without_and_with_the_hole_e": [-1.63, -0.94], "correction_for_the_hole's_images_already_included_eV": 2.37}}, {"line": "O 1s", "atom": "O7", "which_is": "surface O bonded to 2 H and Al", "atoms_like_it_with_itself": 1, "bond_lengths_ang": {"H": [0.97, 1.02], "Al": [1.95]}, "hydrogen_bonds": ["donated to O, 1.58 Å from the H"], "height_over_the_clean_face's_outermost_heavy_atom_ang": -0.3, "binding_energy_eV": {"r²SCAN": 539.58, "HSE06": 539.61, "PBEsol": 539.4}, "shifts": [{"from": "the substrate's own line", "eV": {"r²SCAN": 3.06, "HSE06": 3.12, "PBEsol": 2.89}, "initial-state_part_in_r²SCAN_eV": 1.91, "final-state_part_in_r²SCAN_eV": 1.15}], "in_r²SCAN": {"bader_charge_without_and_with_the_hole_e": [-1.36, -0.86], "correction_for_the_hole's_images_already_included_eV": 2.53}}], "agreement_of_the_functionals": {"shifts_whose_sign_they_agree_on": 5, "shifts_whose_sign_they_disagree_on": 0, "other_shifts_within_0.1_eV_of_zero_in_one_or_more": 3, "their_mean_span": "0.16 eV, or 11% of the shifts' mean size"}, "clean_face's_top_atoms'_binding_energies_in_r²SCAN_eV": ["O bonded to H and Al, 0.0 Å deep: 537.04", "Al bonded to 4 O, 1.7 Å deep: 79.44", "O bonded to H and 3 Al, 2.2 Å deep: 539.09", "Al bonded to 6 O, 3.3 Å deep: 79.55", "O bonded to 3 Al, 2.4 Å deep: 536.26"], "structure": {"about": "In Å, with z along the outward normal. The atoms with lines are numbered, and the rest of the species and the slab's nearest atoms follow.", "cell_ang": [[12.576, 0.0, 0.0], [-6.288, 10.891, 0.0], [0.0, 0.0, 24.0]], "atoms": ["O1 0.00 0.00 0.00", "C2 -0.83 0.54 0.78", "O3 -1.87 -0.09 1.16", "C4 -0.62 1.92 1.29", "Al5 1.04 0.56 -1.51", "O6 3.21 2.50 -2.28", "O7 2.18 1.44 -0.20", "H -0.52 2.60 0.45", "H 0.33 1.95 1.83", "H -1.45 2.24 1.92", "H -2.02 -1.04 0.69", "H 2.88 0.89 0.18", "H 2.66 2.04 -0.86", "O -2.35 -2.31 0.07", "O 0.59 2.06 -2.28", "O 2.41 -0.17 -2.32", "Al 4.50 3.56 -1.69", "Al 3.56 0.95 -3.17", "H -0.82 -0.76 -1.50", "Al 1.76 3.04 -3.40", "O -0.33 -0.59 -2.31", "H -1.88 -3.00 0.55", "H -3.44 1.45 0.64", "H 0.71 4.81 0.60", "O 2.16 1.47 -4.44", "O 1.54 4.56 -2.30", "O 4.63 1.94 -4.47", "H -1.88 4.01 -1.41", "O 0.01 5.23 0.09", "O 5.13 0.51 -2.37", "O 2.91 4.20 -4.47", "O 6.02 2.96 -2.36", "Al -2.57 -2.58 -1.66", "O 4.24 5.18 -2.36", "O -3.64 2.19 0.07"]}, "run_times": ["the ground state of a slab in VASP, in PBEsol and then r²SCAN and then HSE06, with its answer to a field (190 atoms): 1,748 s on 16 vCPUs (Intel Xeon).", "a core hole of a slab in VASP, in PBEsol and then r²SCAN and then HSE06, 7 runs (190 atoms): 1,086 to 1,958 s each on 16 vCPUs (AMD EPYC, Intel Xeon)."]}